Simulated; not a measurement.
{"formula": "Ni2WSe4", "space_group": "I-42m", "property": "phonon spectrum", "method": {"name": "harmonic phonons by finite displacements in r²SCAN+rVV10", "program": "The DFT code for the forces and phonopy 4.13 for the dynamical matrices, with our own scripts for the force constants, their interpolation and the sums", "known_error": "In our tests on crystals that r²SCAN makes magnetic metals, the highest optical frequency at Γ, without any longitudinal shift, was typically 4% from the measured one and at worst 19% (12 crystals), but it gave a stable ferromagnet (hcp Co) a large imaginary mode in two programs. Those tests had phonopy's usual interpolation, and not this one, which hasn't been tested against measurement. It's least sure for the softest sound waves, which it can make too stiff or too soft, and so for the displacements, above all in layers, chains or molecules."}, "notes": ["The force constants are from frozen waves at 4 distinct wavevectors, on a superlattice that is at least 10 Å across.", "The electrons are smeared by 0.15 eV, which weakens any anomaly that comes from the Fermi surface.", "The sums over the modes are given whether or not the crystal survives to each temperature, and leave out anharmonicity, thermal expansion, the electrons' part and the spins' part.", "The k-points can move a metal's low modes far: in our tests a denser mesh raised one by half in one metal, and made a large imaginary one real in another.", "The spectrum is that of this magnetic state, and weak moments that the real metal lacks could hide an instability.", "An instability that the Fermi surface causes between the calculated wavevectors could be missed, as could a weak one to a uniform strain.", "The Debye temperature is that of a Debye spectrum with the same mean frequency, and can lie far from the usual one, which rests on the sound waves.", "Wavevectors q are in the reciprocal axes of the conventional cell.", "The values leave out spin–orbit coupling.", "The remaining notes are on the crystal's structure and ground state.", "Without a U, r²SCAN+rVV10 can turn an insulating sulfide or selenide with moments into a metal, as r²SCAN did GaV₄S₈ in our tests, though most such metals had no gap in HSE06 either.", "r²SCAN+rVV10 can give a metal moments that are too large, or that the real one lacks, and can choose the wrong order."], "caution": "Some of these results are doubtful; see the notes after them.", "structure": {"cell": {"a": 5.47, "c": 10.568}, "sites": [["Ni", "4c", 0, 0.5, 0], ["W", "2a", 0, 0, 0], ["Se", "8i", 0.2471, 0.2471, 0.374]], "relaxed_in": "r²SCAN+rVV10", "starting_structure": "a calculated one from the Alexandria database"}, "values": {"has_imaginary_modes": false, "highest_frequency_cm-1": 306, "optical_frequencies_at_gamma_cm-1": [71, 74, 81, 81, 125, 125, 130, 186, 198, 198, 201, 218, 239, 239, 267, 303, 306, 306], "frequencies_at_zone_boundary_cm-1": {"q = (0, 0, 1)": [28, 28, 44, 72, 76, 77, 77, 124, 126, 126, 191, 198, 199, 199, 217, 239, 239, 266, 302, 306, 306], "q = (1/2, 1/2, 0)": [37, 44, 49, 52, 77, 83, 84, 112, 112, 165, 167, 170, 196, 217, 217, 227, 247, 279, 297, 298, 299], "q = (1/2, 0, 1/2)": [38, 40, 45, 49, 74, 84, 92, 97, 129, 155, 162, 193, 197, 220, 221, 225, 234, 278, 299, 301, 306]}, "dispersion_cm-1": {"(ζ, 0, 0)": {"ζ = 0": [0, 0, 0, 71, 75, 81, 81, 125, 125, 130, 186, 199, 199, 201, 218, 239, 239, 267, 303, 306, 306], "ζ = 1/4*": [22, 24, 53, 57, 63, 79, 92, 110, 127, 143, 173, 196, 199, 210, 220, 233, 236, 272, 302, 303, 306], "ζ = 1/2*": [35, 43, 46, 49, 73, 84, 93, 97, 129, 155, 162, 193, 197, 220, 221, 224, 234, 278, 299, 301, 305], "ζ = 3/4*": [35, 39, 55, 60, 64, 76, 91, 110, 127, 142, 175, 196, 197, 211, 219, 233, 237, 271, 302, 303, 305], "ζ = 1": [28, 28, 44, 72, 76, 77, 77, 124, 126, 126, 191, 198, 199, 199, 217, 239, 239, 266, 302, 306, 306]}, "(ζ, ζ, 0)": {"ζ = 0": [0, 0, 0, 71, 75, 81, 81, 125, 125, 130, 186, 199, 199, 201, 218, 239, 239, 267, 303, 306, 306], "ζ = 1/8*": [16, 26, 34, 65, 66, 78, 90, 115, 127, 139, 178, 198, 200, 205, 219, 234, 239, 269, 303, 305, 305], "ζ = 1/4*": [31, 44, 54, 57, 62, 70, 99, 103, 127, 149, 170, 193, 197, 212, 223, 223, 242, 274, 301, 302, 303], "ζ = 3/8*": [38, 44, 51, 53, 75, 77, 87, 109, 119, 157, 169, 180, 196, 216, 218, 226, 246, 278, 299, 299, 300], "ζ = 1/2": [37, 44, 49, 52, 77, 83, 84, 112, 112, 165, 167, 170, 196, 217, 217, 227, 247, 279, 297, 298, 299]}, "(0, 0, ζ)": {"ζ = 0": [0, 0, 0, 71, 75, 81, 81, 125, 125, 130, 186, 199, 199, 201, 218, 239, 239, 267, 303, 306, 306], "ζ = 1/4*": [11, 11, 17, 71, 75, 80, 80, 125, 125, 129, 187, 199, 199, 201, 218, 239, 239, 267, 303, 306, 306], "ζ = 1/2*": [21, 21, 31, 72, 76, 79, 79, 126, 126, 127, 189, 199, 199, 200, 217, 239, 239, 266, 303, 306, 306], "ζ = 3/4*": [26, 26, 41, 72, 76, 77, 77, 125, 126, 126, 190, 199, 199, 199, 217, 239, 239, 266, 302, 306, 306], "ζ = 1": [28, 28, 44, 72, 76, 77, 77, 124, 126, 126, 191, 198, 199, 199, 217, 239, 239, 266, 302, 306, 306]}}, "density_of_states": {"bin_width_cm-1": 20, "percent_of_modes": [0, 6, 11, 10, 6, 5, 5, 4, 5, 9, 7, 9, 2, 5, 4, 11]}, "mean_frequency_cm-1": 164, "mean_frequency_by_element_cm-1": {"Ni": 173, "W": 158, "Se": 160}, "debye_temperature_of_the_mean_frequency_K": 314, "widest_gap_cm-1": 19, "branch_groups": [{"branches": 17, "range_cm-1": [0, 247], "kinetic_energy_percent": {"Se": 56, "Ni": 32, "W": 12}}, {"branches": 1, "range_cm-1": [266, 280], "kinetic_energy_percent": {"Se": 74, "Ni": 25}}, {"branches": 3, "range_cm-1": [297, 306], "kinetic_energy_percent": {"Se": 60, "W": 31}}], "zero_point_energy_meV_per_atom": 30.4, "vibrational_free_energy_meV_per_atom": {"50 K": 29, "100 K": 24, "200 K": 2, "298 K": -31, "600 K": -176, "1000 K": -426}, "vibrational_entropy_J_per_K_mol_atoms": {"50 K": 6.1, "100 K": 14.5, "200 K": 27.7, "298 K": 36.8, "600 K": 53.6, "1000 K": 66.2}, "isochoric_heat_capacity_J_per_K_mol_atoms": {"50 K": 8.7, "100 K": 15.9, "200 K": 21.7, "298 K": 23.4, "600 K": 24.5, "1000 K": 24.8}, "isochoric_specific_heat_at_298_K_J_per_g_K": 0.265, "mean_on_site_force_constant_N_per_m": {"Ni": 124, "W": 395, "Se": 158}, "rms_displacement_along_one_axis_at_298_K_Å": {"Ni": 0.131, "W": 0.097, "Se": 0.124}, "rms_displacement_along_one_axis_at_0_K_Å": {"Ni": 0.05, "W": 0.033, "Se": 0.046}, "rms_displacement_by_axis_at_298_K_Å": {"Ni": {"c": 0.161, "perpendicular to c": 0.113}, "W": {"c": 0.117, "perpendicular to c": 0.085}, "Se": {"c": 0.134, "perpendicular to c": 0.119}}}, "ground_state": {"method": "r²SCAN+rVV10", "program": "dft", "energy_above_hull_meV_per_atom": 133, "magnetic_order": "antiferromagnetic"}, "notes_on_the_results": {"notes": ["For the interpolation, each force constant is shared among its pair's periodic images, with weights that fall as the seventh power of their distance, and the shares are then adjusted to meet Born and Huang's conditions of rotational invariance and zero stress. That leaves the modes at the superlattice's own wavevectors as they were calculated.", "The zone's boundary is listed only where a wave doubles the cell. The softest mode there has 50% of its kinetic energy on Se, 31% on W and 19% on Ni, and moves the atoms mostly perpendicular to c.", "The displacements are rough, since they rest on long waves that slide layers, chains or molecules past one another.", "The forces are those of its calculated antiferromagnetic order at 0 K.", "The dispersion's lines are in the reciprocal axes of the conventional cell, and run from Γ up to the wave that doubles the primitive cell. A point with * is interpolated, which is least sure for the lowest branches, and can make a real mode imaginary, or an imaginary one real."]}, "run_times": {"this_property": ["r²SCAN+rVV10 single point, 31 runs (spin-polarised): from 47 s (14 atoms, 300 k-points) to 5.5 min (28 atoms, 150 k-points) on 16 vCPUs, summing to 87 min.", "phonopy, phonon spectrum and thermal properties from given force constants (7 atoms): 2 s on 4 vCPUs (AMD EPYC).", "phonopy, phonon spectrum and thermal properties from given force constants (7 atoms): 1 s on 1 vCPU (Intel Xeon).", "phonopy, phonon density of states from given force constants (7 atoms): 1 s on 1 vCPU (Intel Xeon).", "phonopy, phonon dispersion from given force constants (7 atoms): 1 s on 1 vCPU (Intel Xeon).", "Together these used 23 vCPU-hours."]}}